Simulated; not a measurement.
{"formula": "Rh2PdAl3", "space_group": "P4/mmm", "property": "plasma frequency and Fermi velocity", "method": {"name": "r²SCAN", "program": "The DFT code and BoltzTraP2 26.3.1", "known_error": "In our tests on 28 metals, its plasma frequencies missed the measured ones by 13% in the median and were mostly too high, most of all in the magnets Fe and FeSn, at 1.7 and 2.6 times the measured."}, "notes": ["BoltzTraP2 interpolated the bands from 1496 irreducible k-points. The sums over the Fermi surface are at 300 K, without spin–orbit coupling. The plasma frequency is Drude's, unscreened. All electrons are taken to have one mean free path λ, which isn't calculated. Correlations that make electrons heavier are left out."], "structure": {"cell": {"a": 2.939, "c": 9.429}, "sites": [["Rh", "2g", 0, 0, 0.3372], ["Pd", "1a", 0, 0, 0], ["Al", "1d", 0.5, 0.5, 0.5], ["Al", "2h", 0.5, 0.5, 0.1751]], "relaxed_in": "r²SCAN", "starting_structure": "a calculated one from the Alexandria database"}, "values": {"plasma_frequency_eV": 5.29, "rms_fermi_velocity_1e5_m_per_s": 6.94, "resistivity_times_mean_free_path_1e-16_ohm_m2": 14.0, "lowest_plasma_frequency_eV": 4.44, "highest_plasma_frequency_eV": 6.68, "resistivity_times_mean_free_path_along_best_axis_1e-16_ohm_m2": 9.68, "resistivity_times_mean_free_path_along_worst_axis_1e-16_ohm_m2": 18.1}, "ground_state": {"method": "r²SCAN", "program": "dft", "energy_above_hull_meV_per_atom": 31, "magnetic_order": "none"}, "notes_on_the_results": {"notes": ["The plasma frequency is 4.44 eV in the ab plane and 6.68 along c, with a root mean square of 5.29. On their own k-mesh, these sums have 0.30 states per eV and atom at the Fermi level.", "The resistivity times λ is 18.1 × 10⁻¹⁶ Ω m² in the ab plane and 9.68 along c, with a harmonic mean of 14.0."]}, "run_times": {"this_property": ["r²SCAN single point with band energies, 5 runs (6 atoms, 588 k-points): from 12 s (bands at 234 k-points) to 18 s (bands at 320 k-points) on 4 vCPUs (AMD EPYC), summing to 76 s.", "r²SCAN single point with band energies, 2 runs (6 atoms, 588 k-points): 6 s (bands at 576 k-points) and 10 s (bands at 1,496 k-points) on 16 vCPUs (AMD EPYC).", "BoltzTraP2, band interpolation and Boltzmann transport, 4 runs (6 atoms, 5 bands): from 13 s (98 irreducible k-points) to 27 s (1,496 irreducible k-points) on 4 vCPUs (AMD EPYC), summing to 67 s.", "Together these used 14 vCPU-minutes."]}}